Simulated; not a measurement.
{"formula": "Cr2Ni3B6", "space_group": "Amm2", "property": "magnetic ground state among collinear orders", "method": {"name": "r²SCAN", "program": "dft", "known_error": "On metals of V to Ni other than oxides and halides in our tests, it told rightly whether a magnet has a net moment or is an antiferromagnet in 82 of 96, made strong magnets' net moments 14% too large on average, and gave moments to 13 of 22 that have no magnetic order. Its competing phases and elements may have used any of our builds. Put on one zero, their energies agreed within 0.13 meV per atom in nine of ten, but about one magnetic run in fifty ended in another state."}, "notes": ["The moments are spins alone, and a site's is that within a sphere whose radius is about 0.4 of its atom's shortest bond.", "A label such as Cr1 counts that element's sites, in the structure's order.", "Moments that are too large can reverse the polarisation's sign, as they do in iron.", "r²SCAN puts the magnetic metals Cr, Fe and Co too low in energy beside many of their compounds, so one that has been made can seem unstable, most of all where that element is among its competing phases.", "In our tests r²SCAN made most magnetic metals' net moments too large, a few by over half. A weak moment can be several times too large, and even a large one may not be real."], "caution": "Some of these results are doubtful; see the notes after them.", "structure": {"cell": {"a": 2.943, "b": 2.948, "c": 19.93}, "sites": [["Cr", "2a", 0, 0, 0], ["Cr", "2a", 0, 0, 0.3828], ["Ni", "2a", 0, 0, 0.6189], ["Ni", "2b", 0.5, 0, 0.1945], ["Ni", "2b", 0.5, 0, 0.8003], ["B", "2a", 0, 0, 0.2749], ["B", "2a", 0, 0, 0.7237], ["B", "2b", 0.5, 0, 0.09], ["B", "2b", 0.5, 0, 0.4573], ["B", "2b", 0.5, 0, 0.5439], ["B", "2b", 0.5, 0, 0.9084]], "relaxed_in": "r²SCAN", "starting_structure": "a calculated one from the Materials Project"}, "values": {"magnetic_order": "ferrimagnetic", "kind_of_order_is_decided_in_this_method": true, "net_moment_μB_per_formula_unit": 0.17, "magnetisation_T": 0.023, "site_moments_μB": {"Cr1": [1.09, -1.01], "Cr2": [0.18, 0.04]}, "spin_polarisation_at_fermi_level_percent": -10, "list_of_orders": [{"order": "spins opposed in all of the Cr1–Cr2 pairs at 2.77 Å, none of the Cr1–Cr1 pairs at 2.95 Å, none of the Cr2–Cr2 pairs at 2.95 Å, none of the Cr1–Cr1 pairs at 2.98 Å and none of the Cr1–Cr2 pairs at 7.60 Å (1.0 to 1.5 μB on Cr)", "energy_meV_per_magnetic_atom": -13.0}, {"order": "spins opposed in all of the Cr1–Cr2 pairs at 2.77 Å, none of the Cr1–Cr1 pairs at 2.95 Å, none of the Cr2–Cr2 pairs at 2.95 Å, none of the Cr1–Cr1 pairs at 2.98 Å and all of the Cr1–Cr2 pairs at 7.60 Å (1.0 to 1.5 μB on Cr)", "energy_meV_per_magnetic_atom": 0}, {"order": "spins opposed in half of the Cr1–Cr2 pairs at 2.77 Å, all of the Cr1–Cr1 pairs at 2.95 Å, all of the Cr2–Cr2 pairs at 2.95 Å, all of the Cr1–Cr1 pairs at 2.98 Å and none of the Cr1–Cr2 pairs at 7.60 Å (0.5 to 1.2 μB on Cr)", "energy_meV_per_magnetic_atom": 7.7}]}, "ground_state": {"method": "r²SCAN", "program": "dft", "energy_above_hull_meV_per_atom": 36}, "notes_on_the_results": {"notes": ["By their coarse meshes of k-points, the list's energies can be several meV off.", "The polarisation is averaged over about 0.1 eV, and is negative since it favours the minority spin.", "Spins are opposed in all of the Cr1–Cr1 pairs at 2.95 Å and in none at 4.17 Å.", "This is the lowest state found from 16 collinear starts. The list's distances and energies, per magnetic atom, are from rougher runs with fewer k-points, on the structure relaxed from parallel spins. The order that ends lowest has half of Cr1–Cr2 at 2.77 Å, all of Cr1–Cr1 at 2.95 Å, all at 2.98 Å and none of Cr1–Cr2 at 7.60 Å opposed. With the two compared states relaxed and with the full k-points, this state lies 18.5 meV per magnetic atom below the state that parallel spins led to. The order that is lowest in the list ends 4.3 meV per magnetic atom above this one. Some spins of a parallel start turned over by themselves, so there is no relaxed parallel state to compare with. The list leaves out further states, from +10.7 up. The atoms that count as magnetic here are half of the Cr."]}}